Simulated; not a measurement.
{"what": "The passage of one F atom through graphene with a trivacancy.", "series": ["Non-metal atoms through graphene with a trivacancy (the atom changes)", "F atoms through openings in graphene (the opening changes)"], "method": "Plane-wave PAW DFT in VASP 6.6.1, with Gaussian smearing of 0.05 eV, and a correction of the energy for the cell's dipole. Structures, and every value that names no other method, are from r²SCAN+rVV10 on a shifted 2×2 k-mesh, at its own lattice constant. Structures, paths and vibrations are on quicker settings (450 eV, coarser grids and softer datasets), and the values under energies are single points at 500 eV. At each minimum and top the next lower total moment was tried too. So was the next higher, if the free guest and the empty sheet have that much, if moments were opposed, or if the gap for turning a spin was under 1.2 eV. Where a low-lying state had two or more unpaired electrons on separate atoms, one start with those opposed was tried as well. The values of HSE06+D3(BJ), rev-vdW-DF2, RPBE+D3(0) are single points at those structures, from r²SCAN+rVV10's lowest spin state and any of another total within 0.4 eV, and not their own minima or saddles. D3 is added by the library dftd3, with no three-body term. Each value under energies includes the change that r²SCAN+rVV10 gave on a shifted 4×4 k-mesh. The periodic cell is neutral, with one guest, and the sheet free-standing, with no substrate or field. Spin is collinear, with no spin–orbit coupling. Energies are static, with no zero-point or thermal terms, except where they say so.", "search": "The learned potential PET-MAD-S 1.6 proposed the structures: it dropped the atom on up to ten spots of each face (or of one, where they're alike) and put it at 16 random places in the sheet, all within 2.9 Å of the defect's middle, and relaxed 3 ways through, of which 1 had its minima relaxed in DFT. The minima and tops given here were then relaxed in r²SCAN+rVV10, with every atom free and the cell fixed, by our own optimiser. A hop's images were roughly relaxed across it, each with a spring to its proposed place, and its saddle was then converged with no spring. A saddle's order was tested only in the guest's own vibrations. The atom was also dropped into the widest channel in r²SCAN+rVV10 itself, and straight over the potential's best landing if that lay within the sheet and no other drop had reached it. The potential disfavours an unbonded atom, so DFT also tried it in the widest straight channel, which promised no lower way. The path is the lowest over all those hops, which may be joined through copies by symmetry. Hops that looked far lower than the highest weren't climbed. No path was tried on which the atom stays behind in place of one of the sheet's, or carries one away, so a lower route may exist.", "lab_check": "This kind missed its only measured barrier: r²SCAN+rVV10 gives 4.2 eV for H through flat graphene, four times the 1.0 eV that one lab infers for it (Sun et al., arXiv:1912.09220), perhaps of another process. H's binding to graphene is within 3% of a value inferred from its lifetime on graphite, and Si's bond in graphene's vacancy within 4% of its imaged length. Six of seven observed sites or moments are right. The exception is H on h-BN, which is seen on B in a thin film, and here rests unbonded. Nothing is checked for the chalcogenides, or for a barrier at a defect.", "known_errors": "The search can miss a lower path or minimum. Two random cases that were searched again, harder and from another seed, gave the same within 1 meV, which is too few to say how often. The cell's size is still untested for atoms. The other functionals are at the main one's lattice constant, so part of their spread is strain. In graphene and h-BN, RPBE gains about 0.8 eV for each Å by which the sheet's bonds lengthen in all, which can be most of a low barrier, and rev-vdW-DF2 a third of that. ", "definitions": "A minimum counts if the guest has pulled none of the sheet's atoms from its place and lies within 3.7 Å of the defect's axis, or else only where no other was found. A landing is the lowest such one that an atom dropped from that side relaxed into, which can lie within the sheet, or any lower one on the paths at over 0.5 Å from the middle on that side, if the way from there has the same top. A barrier is the path's top over that landing, so it leaves out the energy to get away again afterwards. The binding energy is the free atom's and the empty sheet's, less that of the deepest minimum that counts, which needn't lie on the path. A height is over the sheet's middle plane, as that lies about the atom. ", "empty_sheet": {"cell": "C69", "lattice_constant_A": 2.456, "faces_are_alike": true, "widest_straight_channel_radius_to_the_nuclei_A": 1.9, "buckling_A": 0.0, "cell_moment_muB": {"r²SCAN+rVV10": 1.0, "HSE06+D3(BJ)": 1.0, "rev-vdW-DF2": 1.0, "RPBE+D3(0)": 1.0}, "about": "It was relaxed from the lowest form that an earlier search, in our DFT code, had found from starts near the plain cut. One whose atoms have hopped to other sites could be lower.", "largest_move_as_the_opening_relaxed_A": 0.47}, "free_atom_moment_muB": {"r²SCAN+rVV10": 1.0, "HSE06+D3(BJ)": 1.0, "rev-vdW-DF2": 1.0, "RPBE+D3(0)": 1.0}, "outcome": "In r²SCAN+rVV10 the top lies 4.9 eV under the free atom, so the barrier and any rate are only those of moving between two bound sites, and not of getting free. In r²SCAN+rVV10 the opening holds the atom 3.5 eV more tightly than the perfect sheet's face does, so getting away costs more than passing.", "energies": {"barrier_from_above_eV": {"r²SCAN+rVV10": 0.11, "HSE06+D3(BJ)": 0.1, "rev-vdW-DF2": 0.18, "RPBE+D3(0)": 0.29}, "binding_energy_eV": {"r²SCAN+rVV10": 4.97, "HSE06+D3(BJ)": 4.9, "rev-vdW-DF2": 5.29, "RPBE+D3(0)": 4.82}, "top_over_the_free_atom_eV": {"r²SCAN+rVV10": -4.85, "HSE06+D3(BJ)": -4.79, "rev-vdW-DF2": -5.11, "RPBE+D3(0)": -4.53}, "deepest_minimum_over_half_a_molecule_of_F₂_eV": {"r²SCAN+rVV10": -4.13, "HSE06+D3(BJ)": -4.14, "rev-vdW-DF2": -4.12, "RPBE+D3(0)": -3.85}, "top_over_half_a_molecule_of_F₂_eV": {"r²SCAN+rVV10": -4.01, "HSE06+D3(BJ)": -4.04, "rev-vdW-DF2": -3.93, "RPBE+D3(0)": -3.56}, "deepest_minimum_over_an_adatom_on_the_perfect_sheet_eV": {"r²SCAN+rVV10": -3.46, "HSE06+D3(BJ)": -3.66, "rev-vdW-DF2": -3.4, "RPBE+D3(0)": -3.29}, "top_over_an_adatom_on_the_perfect_sheet_eV": {"r²SCAN+rVV10": -3.34, "HSE06+D3(BJ)": -3.55, "rev-vdW-DF2": -3.22, "RPBE+D3(0)": -3.0}}, "agreement": {"barrier_from_above": "The 4 functionals span 0.19 eV (173% of r²SCAN+rVV10's value), and agree on the sign.", "binding_energy": "The 4 functionals span 0.47 eV (9% of r²SCAN+rVV10's value), and agree on the sign.", "top_over_the_free_atom": "The 4 functionals span 0.58 eV (12% of r²SCAN+rVV10's value), and agree on the sign.", "note": "At the top the sheet's bonds are 0.11 Å shorter in all than at the landing. By a fit across our cases, that alone raises RPBE+D3(0)'s value by about 0.1 eV, as the sheet isn't at its own lattice constant, so the spread here isn't that of the fully relaxed methods."}, "the_guest's_vibrations_per_cm": {"about": "Harmonic, and negative where imaginary. The sheet is held still, so the top's lowest, which is taken as the one along the path, can be real. Those under about 100, or 200 for H, are within the noise.", "at_the_landing_from_above": [191, 375, 767], "at_the_top": [62, 419, 844]}, "what_zero_point_energy_would_add_to_the_barrier_eV": 0.0, "landing_from_above": {"height_A": 0.77, "nearest_neighbours_A": {"C": [1.34]}, "moment_in_the_guest's_paw_sphere_muB": 0.0, "guest_bader_charge_e": -0.67, "largest_move_of_a_sheet_atom_A": 0.42, "cell_moment_muB": 0}, "top_of_the_path": {"height_A": 0.01, "nearest_neighbours_A": {"C": [1.32]}, "moment_in_the_guest's_paw_sphere_muB": 0.0, "guest_bader_charge_e": -0.69, "largest_move_of_a_sheet_atom_A": 0.04, "cell_moment_muB": 0, "energy_of_deforming_the_sheet_alone_eV": 0.06}, "held_in_the_widest_channel": {"about": "In r²SCAN+rVV10 on the quicker settings, with the atom held at the height at which that is narrowest, and all else roughly relaxed on a spring. It needn't be a minimum or a saddle.", "over_the_free_atom_eV": -4.3}, "path": {"about": "From above to below, in r²SCAN+rVV10 on the quicker settings and the coarser mesh. Energies count from the landing from above, and the images' include the smearing's entropy. Images are only roughly relaxed, on springs, and can lie a few per cent over a saddle. Of two humps in a hop that mirror each other only one was climbed.", "steps": [{"minimum_eV": 0.0, "height_A": 0.77, "nearest_neighbours_A": {"C": [1.34]}}, {"hop": "climbed", "top_eV": 0.13, "images_height_A": [0.77, 0.39, 0.01, -0.39, -0.77], "images_eV": [0.0, 0.07, 0.13, 0.07, 0.0], "images_cell_moment_muB": [0.0, 0.0, 0.0, 0.0, 0.0]}, {"minimum_eV": 0.0, "height_A": -0.77, "nearest_neighbours_A": {"C": [1.34]}}], "crosses_this_far_from_the_axis_A": 0.3}, "structures": {"about": "Cartesian positions in Å, from r²SCAN+rVV10, of the guest and then of 24 of the sheet's atoms about its way.", "cell": [[14.737, 0.0, 0.0], [-7.368, 12.762, 0.0], [0.0, 0.0, 14.0]], "empty": ["C -1.23 2.19 0.00", "C 0.00 1.60 0.00", "C -1.24 3.63 0.00", "C 2.44 -4.03 0.00", "C 1.39 -1.62 0.00", "C 2.46 -2.60 0.00", "C 2.37 -0.11 0.00", "C 3.69 -0.62 0.00", "C 1.23 2.19 0.00", "C 2.40 1.37 0.00", "C 0.00 4.33 0.00", "C 1.24 3.63 0.00", "C 3.74 -2.02 0.00", "C 3.64 2.16 0.00", "C -3.69 -0.61 0.00", "C -2.44 -4.03 0.00", "C -3.74 -2.02 0.00", "C -2.46 -2.60 0.00", "C -2.38 -0.10 0.00", "C -3.65 2.17 0.00", "C -2.40 1.37 0.00", "C 0.00 -3.87 0.00", "C -1.39 -1.64 0.00", "C 0.00 -2.22 0.00"], "landing_from_above": ["F 0.00 0.38 0.90", "C -1.23 2.21 0.20", "C 0.00 1.63 0.42", "C -1.23 3.64 0.06", "C 2.44 -4.04 -0.02", "C 1.40 -1.64 0.01", "C 2.47 -2.60 -0.02", "C 2.38 -0.11 0.04", "C 3.69 -0.61 -0.03", "C 1.23 2.21 0.20", "C 2.39 1.37 0.10", "C 0.00 4.34 0.04", "C 1.24 3.64 0.06", "C 3.74 -2.02 -0.05", "C 3.64 2.17 0.04", "C -3.69 -0.61 -0.03", "C -2.44 -4.04 -0.02", "C -3.74 -2.02 -0.05", "C -2.46 -2.61 -0.02", "C -2.38 -0.10 0.04", "C -3.64 2.17 0.04", "C -2.39 1.38 0.10", "C 0.00 -3.88 0.00", "C -1.39 -1.66 0.01", "C 0.00 -2.24 0.01"], "top_of_the_path": ["F 0.00 0.31 0.01", "C -1.24 2.23 0.00", "C 0.00 1.64 0.00", "C -1.24 3.66 0.00", "C 2.45 -4.04 0.00", "C 1.40 -1.67 0.00", "C 2.47 -2.61 0.00", "C 2.38 -0.11 0.00", "C 3.70 -0.62 0.00", "C 1.24 2.23 0.00", "C 2.39 1.37 0.00", "C 0.00 4.35 0.00", "C 1.24 3.66 0.00", "C 3.75 -2.02 0.00", "C 3.64 2.17 0.00", "C -3.70 -0.62 0.00", "C -2.45 -4.04 0.00", "C -3.75 -2.02 0.00", "C -2.47 -2.61 0.00", "C -2.39 -0.10 0.00", "C -3.65 2.17 0.00", "C -2.39 1.38 0.00", "C 0.00 -3.88 0.00", "C -1.39 -1.68 0.00", "C 0.00 -2.27 0.00"]}, "run_times": ["r²SCAN+rVV10 relaxations of the perfect sheet's unit in VASP, at eight lattice constants (2 atoms): 292 s on 8 vCPUs (AMD EPYC).", "r²SCAN+rVV10 relaxation in VASP, with any trials of other spin states, 4 runs (69 to 70 atoms): 2,387 to 8,037 s each on 16 vCPUs (AMD EPYC).", "a search for resting places and paths, by the learned potential PET-MAD-S 1.6 (70 atoms): 116 s on 8 vCPUs (Intel Xeon).", "r²SCAN+rVV10 relaxation of one image across its path, in VASP, 4 runs (70 atoms): 790 to 2,740 s each on 16 vCPUs (AMD EPYC).", "r²SCAN+rVV10 search for a saddle in VASP, with the guest's vibrations and any trials of other spin states there (70 atoms): 2,000 s on 16 vCPUs (AMD EPYC).", "single points in VASP, with any trials of other spin states, by r²SCAN+rVV10, rev-vdW-DF2, RPBE+D3(0), 3 runs (69 to 70 atoms): 3,417 to 7,873 s each on 16 vCPUs (AMD EPYC).", "single points in VASP, with any trials of other spin states, by r²SCAN+rVV10, HSE06+D3(BJ), 3 runs (69 to 70 atoms): 3,956 to 7,857 s each on 32 vCPUs (AMD EPYC, Intel Xeon).", "single points in VASP, with any trials of other spin states, by r²SCAN+rVV10 (69 atoms): 2,731 s on 16 vCPUs (Intel Xeon).", "the guest's vibrations by finite differences, in r²SCAN+rVV10, in VASP (70 atoms): 561 s on 16 vCPUs (Intel Xeon).", "single points in VASP, with any trials of other spin states, by r²SCAN+rVV10, rev-vdW-DF2, RPBE+D3(0), 2 runs (1 to 2 atoms): 195 to 366 s each on 8 vCPUs (AMD EPYC).", "single points in VASP, with any trials of other spin states, by r²SCAN+rVV10, HSE06+D3(BJ), 2 runs (1 to 2 atoms): 161 to 342 s each on 8 vCPUs (AMD EPYC).", "single points in VASP, with any trials of other spin states, by r²SCAN+rVV10 (1 atoms): 207 s on 8 vCPUs (AMD EPYC).", "r²SCAN+rVV10 relaxation in VASP, with any trials of other spin states (2 atoms): 161 s on 8 vCPUs (Intel Xeon)."]}